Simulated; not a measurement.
{"formula": "KPbBiSe3", "space_group": "P2_1/m", "property": "orbital make-up of the electronic states", "method": {"name": "r²SCAN+rVV10, with Löwdin's projections of the states", "program": "our DFT code", "known_error": "In our tests on 61 crystals, our DFT code and VASP agreed within 0.05 eV on a centre and 1 point on a share nine times in ten, but another choice of orbitals often changes a share by 10 to 60% of itself, and typically moves a centre by 0.1 eV, or by 0.3 for an early metal's d and 0.7 for a metal's p."}, "notes": ["Our DFT code projects the states on free atoms' orbitals, made orthogonal by Löwdin's method, and our own script averages over energy, so counts and shares are approximate.", "A shell's centre is the mean energy of the middle 80% of its filled states, over all its element's atoms, and its marks are the means around their 10% and 90% points. Its count includes its share of the bonds, so a formally empty shell has one too.", "Energies are from the valence-band top, and states are counted down to −17 eV. A shell may have gaps between its marks, so its centre is a mean and needn't be a level. Weight in a distant band can pull a mark far out, and the centre too.", "The shares of the highest filled and the lowest empty state are means over any states that are degenerate with them. Those within 0.3 eV can differ, since a flatter band nearby can outweigh that state.", "The rest of the states lies in shells that aren't named, such as most elements' outer s, or in no orbital, as between the atoms. Most metals' empty p shells aren't projected on, so their neighbours' counts and shares take in part of that weight.", "These states are calculated without spin–orbit coupling, which would split Bi 6p, Pb 6p and Se 4p, and could mix or swap the make-up of the band edges.", "The remaining notes are on the crystal's structure and ground state.", "The ground state's two gaps alone don't show whether spin–orbit coupling has inverted the bands.", "Without spin–orbit coupling, the gap in r²SCAN+rVV10 of a compound of Pb, Bi or Po can be far wider than the real one, as it is in PbTe and Bi₂Te₃.", "With spin–orbit coupling a gap in r²SCAN+rVV10 is usually too narrow, unless the bands are inverted, so it needn't be nearer the real one than the gap without."], "values": {"filled_shells": {"K 3p": {"electrons_per_atom": 6.0, "centre_eV": -13.42, "lower_mark_eV": -13.6, "upper_mark_eV": -13.0}, "Pb 6s": {"electrons_per_atom": 1.9, "centre_eV": -6.95, "lower_mark_eV": -9.0, "upper_mark_eV": -1.2}, "Pb 6p": {"electrons_per_atom": 1.6, "centre_eV": null, "lower_mark_eV": null, "upper_mark_eV": -1.3}, "Bi 6s": {"electrons_per_atom": 2.0, "centre_eV": -10.02, "lower_mark_eV": -13.1, "upper_mark_eV": -3.4}, "Bi 6p": {"electrons_per_atom": 2.3, "centre_eV": null, "lower_mark_eV": null, "upper_mark_eV": -1.8}, "Se 4p": {"electrons_per_atom": 4.7, "centre_eV": -1.8, "lower_mark_eV": -4.3, "upper_mark_eV": -0.5}}, "shares_within_0.3_eV_of_the_valence_band_top_percent": {"Se 4p": 80, "Pb 6s": 10, "Bi 6s": 5, "Pb 6p": 1, "Bi 6p": 1, "the rest": 3}, "shares_within_0.3_eV_of_the_conduction_band_bottom_percent": {"Bi 6p": 51, "Pb 6p": 19, "Se 4p": 10, "Pb 6s": 1, "the rest": 19}, "shares_of_the_highest_filled_state_percent": {"Se 4p": 79, "Pb 6s": 12, "Bi 6s": 6, "the rest": 3}, "shares_of_the_lowest_empty_state_percent": {"Bi 6p": 55, "Pb 6p": 20, "Se 4p": 5, "the rest": 19}}, "structure": {"cell": {"a": 7.968, "b": 4.275, "c": 10.51, "beta": 92.93}, "sites": [["K", "2e", 0.0828, 0.25, 0.1685], ["Pb", "2e", 0.7491, 0.25, 0.4943], ["Bi", "2e", 0.4171, 0.25, 0.8331], ["Se", "2e", 0.113, 0.25, 0.6605], ["Se", "2e", 0.4417, 0.25, 0.326], ["Se", "2e", 0.7193, 0.25, 0.0082]], "relaxed_in": "r²SCAN+rVV10", "starting_structure": "a calculated one from the Alexandria database"}, "ground_state": {"method": "r²SCAN+rVV10", "program": "our DFT code", "energy_above_hull_meV_per_atom": 8, "magnetic_order": "none"}, "notes_on_the_results": {"notes": ["Part of Pb 6p lies far down, among the s bands, which pull its lower mark down to −11.6 eV, and can pull its centre too, which comes out at −3.25 eV, so neither is given as a value.", "Part of Bi 6p lies far down, among the s bands, which pull its lower mark down to −10.2 eV, and can pull its centre too, which comes out at −3.62 eV, so neither is given as a value.", "The highest energy at which K 3p holds most of the states is −13.12 eV, with no empty range between that and the next filled states."]}, "run_times": {"this_property": ["Our DFT code, r²SCAN+rVV10 single point with density of states (12 atoms, 72 k-points, 546-point k-mesh for the density of states): 21 s on 16 vCPUs (AMD EPYC)."]}}